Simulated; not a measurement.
{"formula": "ScMg2CSb", "space_group": "P4/mmm", "property": "band gap", "method": {"name": "HSE06, without phonons or spin–orbit coupling, but for the values that name the coupling", "program": "dft", "known_error": "In our tests HSE06 closed several narrow gaps, of up to 0.3 eV, and an optical one of 0.75 eV. A zero can also be false where the real crystal has a lower symmetry."}, "structure": {"cell": {"a": 4.393, "c": 4.589}, "sites": [["Sc", "1a", 0, 0, 0], ["Mg", "2e", 0, 0.5, 0.5], ["C", "1b", 0, 0, 0.5], ["Sb", "1c", 0.5, 0.5, 0]], "relaxed_in": "r²SCAN", "starting_structure": "a calculated one from the Alexandria database"}, "values": {"band_gap_eV": 0.0, "band_gap_with_spin_orbit_eV": 0.0}, "ground_state": {"method": "r²SCAN", "program": "dft", "energy_above_hull_meV_per_atom": 0, "band_gap_eV": 0.0, "band_gap_with_spin_orbit_eV": 0.0, "magnetic_order": "none"}, "notes_on_the_results": {"notes": ["When HSE06 is made self-consistent with spin–orbit coupling, there is still no gap."]}, "run_times": {"this_property": ["HSE06 single point with band energies (5 atoms, 216 k-points, bands at 8 k-points): 72 s on 16 vCPUs (AMD EPYC).", "r²SCAN+SOC single point with band energies (5 atoms, 288 k-points, with a search for the band edges over many further k-points): 7 s on 16 vCPUs (AMD EPYC).", "HSE06+SOC single point with band energies (5 atoms, 216 k-points, bands at 5 k-points): 3.5 min on 16 vCPUs (AMD EPYC).", "Together these used 76 vCPU-minutes."]}}